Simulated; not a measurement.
{"series": "Ions by the loss of X from B(OH2)X, in the gas", "what_changes": "the ligand X", "about": "These values are gathered from the members' own records, and the series may have further members that aren't given here. A pair of members is compared in the methods that have both. The methods disagree on it if two put it in opposite orders, each by more than any stated margin, and it's otherwise too close to tell if one is within that margin. Signs are counted likewise. A percentage is null where the mean size is within the margin. Agreement between methods doesn't show that they're right.", "quantities": [{"quantity": "the threshold at 0 K of dissociative attachment, with the electron on what is lost, in eV", "methods_and_checks": ["A threshold is the least energy that an electron has to bring for the parts at rest, with no barrier or resonance calculated, and a negative one means that the step gives out energy. Single points in PySCF, in a triple-zeta basis with diffuse functions (quadruple zeta for CCSD(T)), on ωB97X-D3(BJ) structures, with a shared spin–orbit shift and, unless the value is vertical, zero-point energy. A member may never have been made. Each ion has the lowest form that any start reached. Other isomers weren't searched for, and may lie lower. Thresholds of attachment aren't checked against measurements."], "agreement": {"margin": 0.05, "all methods": {"on_each_pair's_order": {"agree": 6, "disagree": 0}}, "PBE0-D3(BJ) against ωB97M-V": {"on_each_pair's_order": {"agree": 6, "disagree": 0}, "mean_difference": -0.108, "mean_absolute_difference_as_percent_of_the_mean_size": 3.3}, "r²SCAN-D4 against ωB97M-V": {"on_each_pair's_order": {"agree": 6, "disagree": 0}, "mean_difference": -0.205, "mean_absolute_difference_as_percent_of_the_mean_size": 6.4}, "B2GP-PLYP-D3(BJ) against ωB97M-V": {"on_each_pair's_order": {"agree": 6, "disagree": 0}, "mean_difference": -0.03, "mean_absolute_difference_as_percent_of_the_mean_size": 3.0}, "CCSD(T) against ωB97M-V": {"on_each_pair's_order": {"agree": 6, "disagree": 0}, "mean_difference": -0.045, "mean_absolute_difference_as_percent_of_the_mean_size": 1.6}}}, {"quantity": "the threshold at 0 K of dissociative ionisation, in eV"}, {"quantity": "the threshold at 0 K of dissociative attachment, with the electron on what remains, in eV", "methods_and_checks": ["A threshold is the least energy that an electron has to bring for the parts at rest, with no barrier or resonance calculated, and a negative one means that the step gives out energy. Single points in PySCF, in a triple-zeta basis with diffuse functions (quadruple zeta for CCSD(T)), on ωB97X-D3(BJ) structures, with a shared spin–orbit shift and, unless the value is vertical, zero-point energy. A member may never have been made. Each ion has the lowest form that any start reached. Other isomers weren't searched for, and may lie lower. Thresholds of attachment aren't checked against measurements."], "agreement": {"margin": 0.05, "all methods": {"on_each_pair's_order": {"agree": 6, "disagree": 0}}, "PBE0-D3(BJ) against ωB97M-V": {"on_each_pair's_order": {"agree": 6, "disagree": 0}, "mean_difference": 0.055, "mean_absolute_difference_as_percent_of_the_mean_size": 4.7}, "r²SCAN-D4 against ωB97M-V": {"on_each_pair's_order": {"agree": 6, "disagree": 0}, "mean_difference": -0.145, "mean_absolute_difference_as_percent_of_the_mean_size": 9.1}, "B2GP-PLYP-D3(BJ) against ωB97M-V": {"on_each_pair's_order": {"agree": 6, "disagree": 0}, "mean_difference": -0.135, "mean_absolute_difference_as_percent_of_the_mean_size": 8.5}, "CCSD(T) against ωB97M-V": {"on_each_pair's_order": {"agree": 6, "disagree": 0}, "mean_difference": -0.0075, "mean_absolute_difference_as_percent_of_the_mean_size": 1.1}}}]}